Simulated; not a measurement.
{"formula": "La6Mg2CoRu", "space_group": "Fm-3m", "property": "orbital make-up of the electronic states", "method": {"name": "r²SCAN, with Löwdin's projections of the states", "program": "our DFT code", "known_error": "In our tests on 61 crystals, our DFT code and VASP agreed within 0.05 eV on a centre and 1 point on a share nine times in ten, but another choice of orbitals often changes a share by 10 to 60% of itself, and typically moves a centre by 0.1 eV, or by 0.3 for an early metal's d and 0.7 for a metal's p."}, "notes": ["Our DFT code projects the states on free atoms' orbitals, made orthogonal by Löwdin's method, and our own script averages over energy, so counts and shares are approximate.", "A shell's centre is the mean energy of the middle 80% of its filled states, over all its element's atoms, and its marks are the means around their 10% and 90% points. Its count includes its share of the bonds, so a formally empty shell has one too.", "Energies are from the Fermi level, and states are counted down to −12 eV, or −17 for La 5d. A shell may have gaps between its marks, so its centre is a mean and needn't be a level. Weight in a distant band can pull a mark far out, and the centre too.", "Densities of states are of both spins, and are converged to about 5%, except beside narrow peaks and in dips. Those at the Fermi level are averaged over about 0.1 eV, so beside a steep edge they take in its tail.", "The rest of the states lies in shells that aren't named, such as most elements' outer s, or in no orbital, as between the atoms. Most metals' empty p shells aren't projected on, so their neighbours' counts and shares take in part of that weight.", "The d shell of La is wide enough to take in part of the neighbours' states, so its weight in the filled states and at the Fermi level can be too high.", "The f shell of La is empty in the free atom, so its count is mixed in from other states, and its weight in the filled states and at the Fermi level depends much on the projection.", "The remaining notes are on the crystal's structure and ground state.", "r²SCAN puts the magnetic metals Cr, Fe and Co too low in energy beside many of their compounds, so one that has been made can seem unstable, most of all where that element is among its competing phases."], "values": {"filled_shells": {"La 5d": {"electrons_per_atom": 2.3, "centre_eV": -1.59, "lower_mark_eV": -3.1, "upper_mark_eV": -0.2}, "La 4f": {"electrons_per_atom": 0.2, "centre_eV": -1.55, "lower_mark_eV": -2.9, "upper_mark_eV": -0.2}, "Co 3d": {"electrons_per_atom": 7.9, "centre_eV": -2.17, "lower_mark_eV": -2.7, "upper_mark_eV": -1.3}, "Ru 4d": {"electrons_per_atom": 7.4, "centre_eV": -2.73, "lower_mark_eV": -3.2, "upper_mark_eV": -1.5}}, "states_at_the_fermi_level_per_eV_per_atom": 1.11, "mean_states_per_eV_per_atom_in_ranges_from_the_fermi_level": {"−1.5 to 0 eV": 0.85, "−0.3 to 0 eV": 1.01, "0 to 0.3 eV": 1.23, "0 to 1.5 eV": 1.17}, "shares_at_the_fermi_level_percent": {"La 5d": 69, "La 4f": 7, "Ru 4d": 2, "Co 3d": 2, "the rest": 20}, "states_at_the_fermi_level_per_eV_per_atom_of_its_element": {"La 5d": 1.28, "La 4f": 0.13, "Co 3d": 0.21, "Ru 4d": 0.21}}, "structure": {"cell": {"a": 10.907}, "sites": [["La", "24e", 0.247, 0, 0], ["Mg", "8c", 0.25, 0.25, 0.25], ["Co", "4a", 0, 0, 0], ["Ru", "4b", 0.5, 0.5, 0.5]], "relaxed_in": "r²SCAN", "starting_structure": "a calculated one from the Alexandria database"}, "ground_state": {"method": "r²SCAN", "program": "our DFT code", "energy_above_hull_meV_per_atom": 64, "magnetic_order": "none"}, "notes_on_the_results": {"notes": ["Within 1.5 eV of the Fermi level the density of states, per eV and atom and averaged over about 0.1 eV, is highest (1.42) at the upper end of that range. Within 1.5 eV of the Fermi level it is lowest (0.65) at the lower end of that range.", "The remaining notes are on the crystal's structure and ground state.", "The crystal's relaxation began in space group I4/mmm with 10 atoms in the primitive cell, and ended within 0.03 Å of the higher symmetry of space group Fm-3m."]}, "run_times": {"this_property": ["Our DFT code, r²SCAN single point with density of states (10 atoms, 7×7×7 k-mesh, 12×12×12 k-mesh for the density of states): 39 s on 16 vCPUs (AMD EPYC)."]}}